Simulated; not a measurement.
{"formula": "BaCuSF", "space_group": "P4/nmm", "property": "a calculation that gave no result", "of": "the paramagnet's gap, local moments and mass enhancement, from its d electrons' repulsion", "method": {"name": "DFT+DMFT, starting from the crystal as relaxed in r²SCAN", "program": "Quantum ESPRESSO 7.5", "settings": {"double_counting": "following", "kelvin": 600, "anion_u": true}, "in_general": "Dynamical mean-field theory solves open d shells' density–density repulsion by quantum Monte Carlo, without magnetic order, spin–orbit coupling or correlations between atoms. It starts from DFT, with a fixed U lowering anions' p levels. U is from linear response (±0.5 eV), and J 70% of the atom's. Gaps are mostly within 1 eV of measurement (Fe₂O₃'s is nearly doubled), γ within about threefold. Some Mott insulators stay metallic. Its bands are r²SCAN's, or PBEsol's if that loop fails, lets a d count run away or loses a high spin. In our tests its gaps on r²SCAN's and PBEsol's bands differed by up to about 0.8 eV, either way. On r²SCAN's its γ was lower in 9 of 10 metals, typically by 15%, and so further below measurement in 8. On r²SCAN's bands over a third of the high-spin oxides of Mn, Fe and Co didn't settle, and so got no values. On PBEsol's, the fluoride MnF₂'s gap is 2 to 4 eV too narrow. Quantum ESPRESSO gives the bands and U. TRIQS gives the orbitals and lattice sums, and w2dynamics the Monte Carlo, which TRIQS repeats. Our own scripts run the loop, fit the self-energy, and derive gaps, masses and γ."}, "notes": ["Its times may leave out other runs that it had begun."], "structure": {"origin_choice": 2, "cell": {"a": 4.092, "c": 9.071}, "sites": [["Ba", "2c", 0.25, 0.25, 0.3209], ["Cu", "2a", 0.75, 0.25, 0], ["S", "2c", 0.25, 0.25, 0.8568], ["F", "2b", 0.75, 0.25, 0.5]], "relaxed_in": "r²SCAN", "starting_structure": "a calculated one from the Materials Project"}, "notes_on_the_results": {"notes": ["In PBEsol without spin, the d shell of Cu has under 0.25 states in the nearest 1.5 eV of the filled bands or of the empty ones. That is this method's cut-off, so it finds no open shell to correlate."]}, "run_times": {"this_calculation": ["Quantum ESPRESSO, PBEsol ground state with its orbital projections (8 atoms): 22 s on 16 vCPUs (AMD EPYC)."]}}